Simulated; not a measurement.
{"material": "HfW₂ on Cd₂SeTe(001)", "family": "metallic compounds on III–V and II–VI semiconductors", "design": {"semiconductor": "Cd2SeTe", "face": "(001)", "contact": "HfW2"}, "name": "HfW₂ on Cd₂SeTe(001)", "semiconductor": "Cd2SeTe", "semiconductor_face": "(001)", "contact": "HfW2", "contact_structure": "relaxed from COD 1538989", "contact_space_group": "Fd-3m", "spin": "none, so any magnetic order is left out", "terminating_element": null, "segregated_element": null, "method": "Periodic cells of alternating semiconductor and contact, each with two interfaces and its own orientation of the contact, which takes the strain. The learned potential PET-MAD chose each cell's endings and arrangement. Our DFT code then relaxed all but the semiconductor's middle in r²SCAN (PAW, 480 eV). A barrier joins r²SCAN's Fermi level to the bulk's HSE06 band edges through the electrostatic potential in that middle, with spin–orbit coupling in the valence edge. It and the interface energy are means of the cell's two interfaces. The interface energy is against the bulk semiconductor and the strained contact, whose strain energy is the learned potential's, at the chemical potentials given, which are in the middle of any range that is left free, and against the pure element for any added atoms. That with no reservoir has each cell at the potentials that favour it least, of those that the two crystals allow with the difference between the two mixed elements held as given. A relaxation has settled once its forces are under 0.12 eV/Å and the next step promises under 0.03 eV, or once they are under 0.35 eV/Å and two steps have gained under 0.03 eV.", "check_against_measurements": {"summary": "This method failed its comparison with measurements on such contacts. Against 47 published barriers of cleanly laid contacts on III–V crystals, nearly all pure metals and two on an antimony-covered face, it was 0.30 eV off (root mean square), and 0.19 eV too low on average. The difference between two contacts on one crystal was 0.22 eV off, which is worse than the 0.17 eV of predicting none, though the difference between two semiconductors under one metal did beat that. These compounds, the ordered alloys and interface energies are unchecked. So these values are this method's, and aren't known to be a real contact's.", "properties": {}}, "notes": ["with one cell, the barrier is that of the arrangement found, and another search could give a different one", "every interface is clean and at 0 K; the search lets the outer 3 to 4 Å of each crystal mix, which for a reactive metal can take up most or all of the contact, as that may be only 11 Å thick", "the search is short and can miss the lowest arrangement, and the barriers have no image lowering or band bending", "the k-mesh is shifted to leave out the zone's centre, so states at a band's very edge aren't sampled; a negative barrier means that the Fermi level lies in the band, and its size is rough", "VASP supplied the band edges' small steps from the k-mesh to the true extrema, and the spin–orbit shift", "the two mixed elements' chemical potentials differ as the energies of formation of CdSe and CdTe do, or as nearly as the contact allows", "Cd₂SeTe is an ordered crystal, which stands for the alloy with equal parts", "a parent compound's calculated gap is 0.2 to 0.4 eV too narrow, so this crystal's is probably narrower than the real alloy's", "the comparison with measurements above has no II–VI crystal; in a separate one, electron barriers on ZnS, ZnTe and CdTe were nearly 0.4 eV too low"], "caution": "Some of these results are doubtful; see the notes after them.", "electron_barrier_eV": 0.06, "hole_barrier_eV": 1.04, "hse06_band_gap_eV": 1.1, "interface_energy_J_per_m2": 0.84, "interface_energy_with_no_reservoir_J_per_m2": 1.29, "values_are": "means over the cells", "cells_without_a_result": 0, "barrier_standard_error_eV": 0.14, "barrier_standard_error_is": "from the 0.14 eV by which such a contact's cells usually scatter", "chemical_potentials_against_the_elements_eV": {"Cd": -0.55, "Se": -0.95, "Te": -0.55, "Hf": -0.25, "W": -0.12}, "cells": [{"contact_face": "(100)", "contact_strains_percent": [-6.2, -6.2], "area_angstrom2": 101.3, "formula": "Cd39Hf33Se26Te21W56", "electron_barrier_eV": 0.06, "hole_barrier_eV": 1.04, "interface_energy_J_per_m2": 0.84, "rough_electron_barriers_at_the_semiconductors_upper_and_lower_faces_from_the_field_in_its_middle_eV": [-0.03, 0.15], "depth_of_the_deepest_atom_whose_bonding_differs_from_the_bulks_angstrom": 4.7, "k_mesh": [4, 4, 1], "largest_force_eV_per_angstrom": 0.112, "relaxation_settled": true, "thickest_mixed_layer_angstrom": 0.7, "contact_atoms": 89, "contact_atoms_over_3.6_angstrom_from_the_semiconductors": 56, "structure_from_the_learned_potential": {"lattice_angstrom": [[-9.0, 4.501, 0.0], [-4.5, -9.002, 0.0], [-5.882, -2.38, 41.517]], "species": ["W", "W", "W", "W", "W", "W", "W", "W", "Hf", "Hf", "Hf", "Hf", "W", "W", "W", "W", "W", "W", "W", "W", "Hf", "Hf", "Hf", "Hf", "Se", "Se", "Se", "Cd", "Se", "Se", "Hf", "Cd", "Cd", "Cd", "Te", "Te", "Te", "Te", "Te", "Cd", "Cd", "Cd", "Cd", "Cd", "Se", "Se", "Se", "Se", "Se", "Cd", "Cd", "Cd", "Cd", "Cd", "Te", "Te", "Te", "Te", "Te", "Cd", "Cd", "Cd", "Cd", "Cd", "Se", "Se", "Se", "Se", "Se", "Cd", "Cd", "Cd", "Cd", "Cd", "Te", "Te", "Te", "Te", "Te", "Cd", "Cd", "Cd", "Cd", "Cd", "Se", "Se", "Se", "Se", "Se", "Cd", "Cd", "Cd", "Cd", "Cd", "Te", "Te", "Te", "Te", "Te", "Cd", "Cd", "Cd", "Cd", "Cd", "Se", "Se", "Se", "Te", "Se", "Se", "Se", "Hf", "Hf", "Hf", "Hf", "W", "W", "W", "W", "W", "W", "W", "W", "Hf", "Hf", "Hf", "Hf", "W", "W", "W", "W", "W", "W", "W", "W", "Hf", "Hf", "Hf", "Hf", "W", "W", "W", "W", "W", "W", "W", "W", "Hf", "Hf", "Hf", "Hf", "W", "W", "W", "W", "W", "W", "W", "W", "Hf", "Hf", "Hf", "Hf", "W", "W", "W", "W", "W", "W", "W", "W", "Hf", "Hf", "Hf", "Hf"], "cartesian_positions_angstrom": [[-8.224, -0.371, -18.006], [-10.466, -4.885, -17.993], [-10.479, 0.756, -17.988], [-12.719, -3.755, -17.976], [-5.956, -1.5, -17.941], [-8.196, -6.01, -17.924], [-3.726, -2.6, -17.909], [-5.976, -7.131, -17.906], [-8.233, -3.189, -17.066], [-3.719, -5.439, -17.051], [-5.944, 1.307, -17.019], [-1.431, -0.953, -16.952], [-9.983, -0.981, -16.066], [-11.015, -3.139, -16.038], [-8.74, 1.333, -15.975], [-7.614, 3.493, -15.948], [-5.418, -3.179, -15.86], [-6.525, -5.445, -15.813], [-3.181, 1.339, -15.782], [-4.344, -0.908, -15.768], [-7.214, -0.959, -15.201], [-9.343, -5.359, -15.159], [-2.594, -3.174, -15.087], [-4.791, -7.706, -15.092], [-4.303, -5.094, -14.352], [-7.578, -3.492, -14.315], [-2.231, -0.556, -14.136], [-5.64, 1.11, -13.842], [-9.524, 0.086, -13.721], [-11.566, -4.214, -13.653], [-8.974, 2.764, -13.555], [-5.28, -1.675, -13.0], [-7.037, -6.594, -12.96], [-11.272, -2.217, -11.471], [-4.698, 2.202, -11.226], [-8.652, -2.248, -10.956], [-4.904, -6.712, -10.892], [-8.596, 2.285, -10.832], [-3.781, -2.336, -10.874], [-4.504, -0.051, -9.401], [-9.076, -4.534, -9.359], [-8.988, -0.026, -9.228], [-4.639, -4.389, -9.21], [-0.105, -0.026, -9.206], [-11.277, -4.483, -7.829], [-11.278, -0.019, -7.823], [-6.861, -4.515, -7.798], [-6.691, -0.006, -7.822], [-2.324, 0.016, -7.779], [-6.75, 2.25, -6.324], [-11.251, -2.25, -6.324], [-6.75, -6.751, -6.324], [-6.75, -2.25, -6.324], [-2.25, -2.25, -6.324], [-4.5, 2.25, -4.631], [-9.0, -2.25, -4.631], [-4.5, -6.751, -4.631], [-4.5, -2.25, -4.631], [-9.0, 2.25, -4.631], [-9.0, -4.501, -2.94], [-9.0, 0.0, -2.94], [-4.5, -4.501, -2.94], [-4.5, 0.0, -2.94], [0.0, 0.0, -2.94], [-11.251, -4.501, -1.47], [-11.251, 0.0, -1.47], [-6.75, -4.501, -1.47], [-6.75, 0.0, -1.47], [-2.25, 0.0, -1.47], [-6.75, 2.25, 0.0], [-11.251, -2.25, 0.0], [-6.75, -6.751, 0.0], [-6.75, -2.25, 0.0], [-2.25, -2.25, 0.0], [-4.5, 2.25, 1.693], [-9.0, -2.25, 1.693], [-4.5, -6.751, 1.693], [-4.5, -2.25, 1.693], [-9.0, 2.25, 1.693], [-9.0, -4.501, 3.384], [-9.0, 0.0, 3.384], [-4.5, -4.501, 3.384], [-4.5, 0.0, 3.384], [0.0, 0.0, 3.384], [-11.251, -4.501, 4.854], [-11.251, 0.0, 4.854], [-6.75, -4.501, 4.854], [-6.75, 0.0, 4.854], [-2.25, 0.0, 4.854], [-6.75, 2.25, 6.324], [-11.251, -2.25, 6.324], [-6.75, -6.751, 6.324], [-6.75, -2.25, 6.324], [-2.25, -2.25, 6.324], [-4.57, 2.061, 8.111], [-8.99, -2.396, 8.011], [-4.508, -6.807, 8.118], [-4.486, -1.818, 7.995], [-8.965, 2.663, 8.014], [-4.329, -4.255, 9.066], [-10.274, -4.69, 9.35], [-8.922, 0.148, 9.056], [-12.668, -3.664, 10.479], [-4.832, 1.106, 10.766], [-1.764, -3.33, 11.04], [-6.452, -1.211, 11.199], [-8.158, -5.257, 11.33], [-10.093, -2.003, 11.698], [-2.169, -0.166, 11.832], [-4.568, -4.786, 11.904], [-7.883, 2.57, 11.937], [-10.648, -4.568, 12.628], [-3.989, -2.175, 12.603], [-8.465, 0.088, 12.66], [-6.24, -6.683, 12.692], [-2.305, -4.465, 13.338], [-1.165, -2.17, 13.353], [-5.629, 0.093, 13.448], [-3.396, -6.726, 13.337], [-4.508, -8.957, 13.366], [-9.018, -6.729, 13.488], [-6.81, -2.21, 13.571], [-7.857, -4.347, 13.658], [-2.866, 0.062, 14.547], [-9.602, -2.191, 14.614], [-7.316, 2.284, 14.6], [-5.105, -4.428, 14.6], [-2.833, -2.762, 15.443], [-9.615, 0.63, 15.461], [-11.853, -3.882, 15.463], [-5.089, -1.615, 15.502], [-5.077, -7.265, 15.46], [-7.346, -0.492, 15.524], [-9.591, -5.016, 15.541], [-7.34, -6.134, 15.536], [-2.847, -5.569, 16.482], [-0.594, -1.068, 16.472], [-7.342, -3.306, 16.576], [-5.09, 1.178, 16.55], [-3.401, -1.074, 17.497], [-5.646, -5.572, 17.515], [-7.917, 1.184, 17.513], [-10.169, -3.314, 17.524], [-4.521, -3.317, 17.509], [-6.773, -7.822, 17.506], [-9.042, -1.059, 17.522], [-11.286, -5.565, 17.518], [-6.219, -1.066, 18.529], [-8.469, -5.568, 18.532], [-1.722, -3.319, 18.502], [-3.97, -7.819, 18.51], [-1.722, -0.508, 19.509], [-3.97, -5.006, 19.521], [-6.222, 1.745, 19.536], [-8.469, -2.755, 19.547], [-8.471, 2.868, 19.522], [-10.718, -1.63, 19.533], [-3.97, 0.618, 19.524], [-6.218, -3.878, 19.537], [-8.469, 0.057, 20.546], [-10.72, -4.441, 20.545], [-3.97, -2.195, 20.527], [-6.222, -6.691, 20.526], [-4.53, -8.947, 21.526], [-2.271, -4.448, 21.542], [-9.046, -6.686, 21.542], [-6.788, -2.189, 21.563], [-1.15, -2.2, 21.534], [-3.398, -6.699, 21.541], [-5.67, 0.062, 21.546], [-7.917, -4.438, 21.566], [-2.855, 0.054, 22.48], [-5.09, -4.446, 22.514], [-7.345, 2.31, 22.554], [-9.591, -2.19, 22.576]]}, "structure_relaxed_in_r2scan": {"lattice_angstrom": [[-9.0, 4.501, 0.0], [-4.5, -9.002, 0.0], [-5.872, -2.387, 41.547]], "species": ["W", "W", "W", "W", "W", "W", "W", "W", "Hf", "Hf", "Hf", "Hf", "W", "W", "W", "W", "W", "W", "W", "W", "Hf", "Hf", "Hf", "Hf", "Se", "Se", "Se", "Cd", "Se", "Se", "Hf", "Cd", "Cd", "Cd", "Te", "Te", "Te", "Te", "Te", "Cd", "Cd", "Cd", "Cd", "Cd", "Se", "Se", "Se", "Se", "Se", "Cd", "Cd", "Cd", "Cd", "Cd", "Te", "Te", "Te", "Te", "Te", "Cd", "Cd", "Cd", "Cd", "Cd", "Se", "Se", "Se", "Se", "Se", "Cd", "Cd", "Cd", "Cd", "Cd", "Te", "Te", "Te", "Te", "Te", "Cd", "Cd", "Cd", "Cd", "Cd", "Se", "Se", "Se", "Se", "Se", "Cd", "Cd", "Cd", "Cd", "Cd", "Te", "Te", "Te", "Te", "Te", "Cd", "Cd", "Cd", "Cd", "Cd", "Se", "Se", "Se", "Te", "Se", "Se", "Se", "Hf", "Hf", "Hf", "Hf", "W", "W", "W", "W", "W", "W", "W", "W", "Hf", "Hf", "Hf", "Hf", "W", "W", "W", "W", "W", "W", "W", "W", "Hf", "Hf", "Hf", "Hf", "W", "W", "W", "W", "W", "W", "W", "W", "Hf", "Hf", "Hf", "Hf", "W", "W", "W", "W", "W", "W", "W", "W", "Hf", "Hf", "Hf", "Hf", "W", "W", "W", "W", "W", "W", "W", "W", "Hf", "Hf", "Hf", "Hf"], "cartesian_positions_angstrom": [[-8.236, -0.379, -18.022], [-10.472, -4.876, -18.002], [-10.486, 0.76, -17.991], [-12.731, -3.753, -17.982], [-5.958, -1.509, -17.937], [-8.196, -5.995, -17.922], [-3.741, -2.603, -17.898], [-5.991, -7.117, -17.89], [-8.214, -3.193, -17.065], [-3.736, -5.431, -17.059], [-5.947, 1.301, -17.04], [-1.436, -0.95, -16.915], [-9.997, -0.985, -16.069], [-11.028, -3.131, -16.061], [-8.747, 1.332, -16.007], [-7.614, 3.49, -15.976], [-5.406, -3.191, -15.816], [-6.509, -5.448, -15.765], [-3.182, 1.336, -15.789], [-4.357, -0.881, -15.763], [-7.198, -0.971, -15.213], [-9.349, -5.359, -15.143], [-2.586, -3.144, -15.056], [-4.809, -7.728, -15.035], [-4.225, -5.133, -14.371], [-7.625, -3.475, -14.331], [-2.216, -0.564, -14.11], [-5.622, 1.096, -13.861], [-9.462, 0.074, -13.735], [-11.541, -4.222, -13.665], [-8.965, 2.779, -13.622], [-5.222, -1.721, -13.05], [-7.084, -6.576, -13.005], [-11.259, -2.261, -11.447], [-4.701, 2.228, -11.193], [-8.641, -2.252, -10.911], [-4.904, -6.73, -10.91], [-8.624, 2.285, -10.86], [-3.802, -2.319, -10.831], [-4.509, -0.022, -9.387], [-9.079, -4.531, -9.322], [-8.994, -0.001, -9.232], [-4.638, -4.412, -9.215], [-0.103, -0.038, -9.215], [-11.284, -4.486, -7.799], [-11.28, -0.018, -7.803], [-6.851, -4.515, -7.772], [-6.696, 0.002, -7.795], [-2.316, 0.016, -7.76], [-6.75, 2.25, -6.324], [-11.251, -2.25, -6.324], [-6.75, -6.751, -6.324], [-6.75, -2.25, -6.324], [-2.25, -2.25, -6.324], [-4.5, 2.25, -4.631], [-9.0, -2.25, -4.631], [-4.5, -6.751, -4.631], [-4.5, -2.25, -4.631], [-9.0, 2.25, -4.631], [-9.0, -4.501, -2.94], [-9.0, 0.0, -2.94], [-4.5, -4.501, -2.94], [-4.5, 0.0, -2.94], [0.0, 0.0, -2.94], [-11.251, -4.501, -1.47], [-11.251, 0.0, -1.47], [-6.75, -4.501, -1.47], [-6.75, 0.0, -1.47], [-2.25, 0.0, -1.47], [-6.75, 2.25, 0.0], [-11.251, -2.25, 0.0], [-6.75, -6.751, 0.0], [-6.75, -2.25, 0.0], [-2.25, -2.25, 0.0], [-4.5, 2.25, 1.693], [-9.0, -2.25, 1.693], [-4.5, -6.751, 1.693], [-4.5, -2.25, 1.693], [-9.0, 2.25, 1.693], [-9.0, -4.501, 3.384], [-9.0, 0.0, 3.384], [-4.5, -4.501, 3.384], [-4.5, 0.0, 3.384], [0.0, 0.0, 3.384], [-11.251, -4.501, 4.854], [-11.251, 0.0, 4.854], [-6.75, -4.501, 4.854], [-6.75, 0.0, 4.854], [-2.25, 0.0, 4.854], [-6.75, 2.25, 6.324], [-11.251, -2.25, 6.324], [-6.75, -6.751, 6.324], [-6.75, -2.25, 6.324], [-2.25, -2.25, 6.324], [-4.553, 2.104, 8.087], [-8.993, -2.349, 8.001], [-4.503, -6.764, 8.117], [-4.491, -1.798, 7.968], [-8.965, 2.651, 7.986], [-4.209, -4.216, 9.1], [-10.325, -4.649, 9.347], [-8.862, 0.17, 9.182], [-12.724, -3.659, 10.49], [-4.851, 1.101, 10.759], [-1.842, -3.324, 10.954], [-6.415, -1.203, 11.22], [-8.188, -5.29, 11.359], [-10.072, -2.016, 11.672], [-2.238, -0.144, 11.83], [-4.624, -4.76, 11.902], [-7.87, 2.516, 11.922], [-10.651, -4.567, 12.587], [-4.004, -2.174, 12.594], [-8.462, 0.056, 12.649], [-6.233, -6.689, 12.704], [-2.31, -4.485, 13.281], [-1.174, -2.172, 13.306], [-5.625, 0.085, 13.468], [-3.397, -6.745, 13.302], [-4.506, -8.974, 13.33], [-9.02, -6.747, 13.507], [-6.808, -2.23, 13.591], [-7.85, -4.344, 13.686], [-2.853, 0.057, 14.558], [-9.615, -2.195, 14.598], [-7.329, 2.28, 14.595], [-5.088, -4.442, 14.609], [-2.833, -2.771, 15.418], [-9.627, 0.621, 15.426], [-11.86, -3.886, 15.441], [-5.089, -1.616, 15.51], [-5.07, -7.269, 15.451], [-7.352, -0.501, 15.522], [-9.593, -5.015, 15.528], [-7.337, -6.14, 15.544], [-2.849, -5.579, 16.474], [-0.592, -1.074, 16.455], [-7.345, -3.31, 16.566], [-5.092, 1.176, 16.538], [-3.404, -1.072, 17.506], [-5.654, -5.577, 17.526], [-7.914, 1.179, 17.508], [-10.168, -3.327, 17.525], [-4.522, -3.315, 17.511], [-6.773, -7.831, 17.515], [-9.043, -1.062, 17.517], [-11.29, -5.574, 17.517], [-6.225, -1.064, 18.539], [-8.477, -5.569, 18.536], [-1.719, -3.323, 18.494], [-3.97, -7.826, 18.501], [-1.718, -0.514, 19.527], [-3.964, -5.013, 19.531], [-6.224, 1.742, 19.553], [-8.475, -2.756, 19.556], [-8.469, 2.866, 19.534], [-10.717, -1.635, 19.538], [-3.975, 0.618, 19.543], [-6.216, -3.881, 19.541], [-8.474, 0.052, 20.569], [-10.719, -4.442, 20.569], [-3.971, -2.2, 20.54], [-6.222, -6.694, 20.539], [-4.53, -8.945, 21.542], [-2.276, -4.456, 21.563], [-9.04, -6.684, 21.565], [-6.787, -2.201, 21.588], [-1.156, -2.209, 21.551], [-3.396, -6.698, 21.557], [-5.676, 0.053, 21.571], [-7.913, -4.434, 21.582], [-2.853, 0.05, 22.528], [-5.088, -4.453, 22.548], [-7.347, 2.31, 22.606], [-9.584, -2.196, 22.627]]}}], "notes_on_the_results": {"notes": ["in cell 1 the two interfaces together are rich in the semiconductor's anions, as the search could choose among a face's endings and add atoms; a real contact with fewer to draw on could have another barrier", "at electron barriers under 0.14 eV the Fermi level is inside r²SCAN's own conduction band, whose electrons may hold the barrier up", "the search could add or remove atoms at the chemical potentials given, as if from a reservoir, and the interface energy includes what that gained; had the two crystals been their only source, with pure elements left over or the alloy's proportions shifted, the same cells would give 1.29 J/m², or less if those elements reacted in turn", "along (001) this ordered alloy is a stack of pure planes, and the search tried only three of each face's four endings, so which parent compound's layer meets the contact, and a surplus of up to a plane, may come from that limit or from only a slight preference"]}, "run_times": ["structure search with the learned potential PET-MAD (175 atoms): 865 s on 16 vCPUs (AMD EPYC).", "r²SCAN relaxation in our DFT code (175 atoms): 224 s on 60 vCPUs (AMD EPYC).", "r²SCAN single point in our DFT code (175 atoms): 1,877 s on 60 vCPUs (AMD EPYC)."]}